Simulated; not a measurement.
{"formula": "Bi3MgZn2O8", "space_group": "P-1", "property": "magnetic moments under pressure", "method": {"name": "r²SCAN, from cells of slightly less and more volume with the shape and atoms relaxed, at 0 K", "program": "dft", "known_error": "In our tests of r²SCAN on three strongly magnetic metals, the net moment's fall with pressure was within 12% of the measured one in two of them, but three times too small in YFe₂, and in 29 crystals whose d ln m/d ln V was 1 or more, another meta-GGA found no magnetic order in half, and typically differed by a factor of two in the rest."}, "notes": ["The values leave out spin–orbit coupling.", "The remaining notes are on the crystal's structure and ground state.", "Without a U, r²SCAN can turn an insulating oxide or halide with moments into a metal.", "r²SCAN can give a metal moments that are too large, or that the real one lacks, and can choose the wrong order."], "caution": "The crystal's structure or ground state is in some doubt; see the notes after the results.", "structure": {"cell": {"a": 5.295, "b": 6.393, "c": 6.637, "alpha": 100.73, "beta": 112.01, "gamma": 91.09}, "sites": [["Bi", "1a", 0, 0, 0], ["Bi", "2i", 0.2912, 0.6856, 0.5717], ["Mg", "1c", 0, 0.5, 0], ["Zn", "2i", 0.3809, 0.2423, 0.8349], ["O", "2i", 0.1342, 0.4554, 0.71], ["O", "2i", 0.1677, 0.9511, 0.7309], ["O", "2i", 0.2666, 0.7705, 0.1733], ["O", "2i", 0.3004, 0.2943, 0.1138]], "relaxed_in": "r²SCAN", "starting_structure": "a calculated one from the Materials Project"}, "values": {"log_moment_slope_with_log_volume": null, "hydrostatic_bulk_modulus_GPa": 68.5}, "ground_state": {"method": "r²SCAN", "program": "dft", "energy_above_hull_meV_per_atom": 78, "magnetic_order": "ferromagnetic", "kind_of_order_is_decided_in_this_method": false}, "notes_on_the_results": {"notes": ["With 2% less and more volume (steps of 0.02 in ln V), and the shape and atoms relaxed, in the same magnetic order, the pressure changes by +1.53 and −1.21 GPa, which is a bulk modulus of 68.5 GPa. Each 1% of volume changes a by 0.22%, b by 0.15% and c by 0.70%, and the angles too.", "The moments are too weak for a slope, at 0.046 μB per atom. From the squeezed cell to the stretched one, the integral of the spin density's size is 0.045, 0.046 and 0.049 μB per atom.", "The remaining notes are on the crystal's structure and ground state.", "The magnetic order is undecided, since no order with opposed spins was tried.", "The ground state's Fermi level lies about 0.7 eV above a gap of about 0.3 eV, with 1 electron between them for every 14 atoms, and about 0.7 eV below a gap of about 1.3 eV, with 1 hole between them for every 14 atoms.", "By the formula's charges, its Bi has a partly filled s shell, so in the real crystal those ions may split into two valences, and have no moments. In our tests the lowest forms of BaBiO₃, SrBiO₃ and BiO₂ had two Bi sites and no moments."]}, "run_times": {"this_property": ["r²SCAN relaxation in a fixed cell, 11 runs (14 atoms, 448 k-points, spin-polarised): from 76 s (3 steps) to 3.0 min (6 steps) on 16 vCPUs (AMD EPYC), summing to 22 min."]}}